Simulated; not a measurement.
{"formula": "Sr4LaCo5O15", "space_group": "C2", "property": "orbital make-up of the electronic states", "method": {"name": "r²SCAN+U (U = 2.3 eV on Co), with Löwdin's projections of the states", "program": "our DFT code", "known_error": "In our tests on eleven compounds of Cr to Ni, VASP's U, which acts on other orbitals than our DFT code's, gave the d states 1 to 9 points more of the valence edge, in one made the lowest empty state another band's, and moved the d states' centre up by up to 0.4 eV and the anion's p down by up to 0.6 in the five where those were compared, while another choice of orbitals often changes a share by 10 to 60% of itself."}, "notes": ["Our DFT code projects the states on free atoms' orbitals, made orthogonal by Löwdin's method, and our own script averages over energy, so counts and shares are approximate.", "A shell's centre is the mean energy of the middle 80% of its filled states, over all its element's atoms, and its marks are the means around their 10% and 90% points. Its count includes its share of the bonds, so a formally empty shell has one too.", "What a shell has below the lowest energy that is counted, as in the 2s bands of N, O and F, is left out, so its count can be short.", "Energies are from the Fermi level, and states are counted down to −12 eV. A shell may have gaps between its marks, so its centre is a mean and needn't be a level. Weight in a distant band can pull a mark far out, and the centre too.", "The U lowers the filled states of the shell that it acts on and raises the empty ones, so these figures depend on its size.", "Densities of states are of both spins, and are converged to about 5%, except beside narrow peaks and in dips. Those at the Fermi level are averaged over about 0.1 eV, so beside a steep edge they take in its tail.", "The rest of the states lies in shells that aren't named, such as most elements' outer s, or in no orbital, as between the atoms. Most metals' empty p shells aren't projected on, so their neighbours' counts and shares take in part of that weight.", "The empty d shell of Sr is projected on for the shares, and not for the counts.", "The d shells of Sr and La are wide enough to take in part of the neighbours' states, so their weight in the filled states and at the Fermi level can be too high.", "The f shell of La is empty in the free atom, so its count is mixed in from other states, and its weight in the filled states and at the Fermi level depends much on the projection.", "The remaining notes are on the crystal's structure and ground state.", "r²SCAN+U can choose the wrong magnetic order, or give one to a crystal that really has none.", "With a U, an order of the d orbitals can distort a crystal far more than it really does."], "caution": "The crystal's structure or ground state is in some doubt; see the notes after the results.", "structure": {"cell": {"a": 16.251, "b": 5.473, "c": 6.669, "beta": 105.31}, "sites": [["Sr", "4c", 0.0981, 0, 0.4041], ["Sr", "4c", 0.1987, 0.4994, 0.8022], ["La", "2a", 0, 0.4963, 0], ["Co", "2b", 0, 0.5002, 0.5], ["Co", "4c", 0.1009, 0.9986, 0.9015], ["Co", "4c", 0.2006, 0.4981, 0.3028], ["O", "2a", 0, 0.9883, 0], ["O", "4c", 0.0473, 0.2517, 0.7087], ["O", "4c", 0.0488, 0.7419, 0.7133], ["O", "4c", 0.0941, 0.502, 0.4126], ["O", "4c", 0.142, 0.2516, 0.1037], ["O", "4c", 0.1484, 0.7347, 0.1155], ["O", "4c", 0.1977, 0.9955, 0.8178], ["O", "4c", 0.248, 0.2733, 0.4957]], "relaxed_in": "r²SCAN+U (U = 2.3 eV on Co)", "starting_structure": "a calculated one from the Materials Project"}, "values": {"filled_shells": {"La 5d": {"electrons_per_atom": 1.1, "centre_eV": -2.95, "lower_mark_eV": -5.6, "upper_mark_eV": -1.2}, "La 4f": {"electrons_per_atom": 0.2, "centre_eV": -1.95, "lower_mark_eV": -4.8, "upper_mark_eV": -0.7}, "Co 3d": {"electrons_per_atom": 6.8, "centre_eV": -5.09, "lower_mark_eV": -7.1, "upper_mark_eV": -1.6}, "O 2p": {"electrons_per_atom": 5.0, "centre_eV": -2.68, "lower_mark_eV": -5.7, "upper_mark_eV": -0.8}}, "states_at_the_fermi_level_per_eV_per_atom": 0.13, "mean_states_per_eV_per_atom_in_ranges_from_the_fermi_level": {"−1.5 to 0 eV": 0.69, "−0.3 to 0 eV": 0.12, "0 to 0.3 eV": 0.11, "0 to 1.5 eV": 0.37}, "shares_at_the_fermi_level_percent": {"O 2p": 66, "Co 3d": 28, "the rest": 6}, "states_at_the_fermi_level_per_eV_per_atom_of_its_element": {"Sr 4d": 0.002, "La 5d": 0.003, "La 4f": 0.004, "Co 3d": 0.18, "O 2p": 0.15}}, "ground_state": {"method": "r²SCAN+U", "program": "our DFT code", "energy_above_hull_meV_per_atom": 46, "magnetic_order": "antiferromagnetic", "kind_of_order_is_decided_in_this_method": false}, "notes_on_the_results": {"notes": ["Within 1.5 eV of the Fermi level the density of states, per eV and atom and averaged over about 0.1 eV, is highest (1.12) at −1.40 eV. It stays above half of that from −2.43 to −0.53 eV, which reaches beyond those 1.5 eV. Within 1.5 eV of the Fermi level it is lowest (0.068) at +0.45 eV.", "The remaining notes are on the crystal's structure and ground state.", "The crystal's relaxation began in space group C2/m with 25 atoms in the primitive cell, and didn't keep that symmetry.", "The magnetic order is undecided, since the lowest states are too close to rank with confidence.", "The electrons with a U may settle in several states, and this is the lowest that a search found in this cell.", "The crystal comes out as a metal with its U, which suits insulators: a U favours moments, and an order of charges or orbitals that would open a gap can be missed."]}, "run_times": {"this_property": ["Our DFT code, r²SCAN+U single point with density of states, 2 runs (50 atoms, 126 k-points, 600-point k-mesh for the density of states, spin-polarised): 17 to 19 min each on 16 vCPUs (AMD EPYC).", "Of these, the runs added for the analysis of the shells (methods run: r²SCAN+U) used 4.5 vCPU-hours.", "Of these, the runs added for the analysis of the Fermi level (methods run: r²SCAN+U) used 5.1 vCPU-hours.", "A calculation may also rest on runs that weren't added for it."]}}